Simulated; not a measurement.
{"formula": "LaCu4P3", "space_group": "P4/mmm", "property": "plasma frequency and Fermi velocity", "method": {"name": "r²SCAN", "program": "The DFT code and BoltzTraP2 26.3.1", "known_error": "In our tests on 28 metals, its plasma frequencies missed the measured ones by 13% in the median and were mostly too high, most of all in the magnets Fe and FeSn, at 1.7 and 2.6 times the measured."}, "notes": ["BoltzTraP2 interpolated the bands from 1001 irreducible k-points. The sums over the Fermi surface are at 300 K, without spin–orbit coupling. The plasma frequency is Drude's, unscreened. All electrons are taken to have one mean free path λ, which isn't calculated. Correlations that make electrons heavier are left out."], "values": {"plasma_frequency_eV": 4.21, "rms_fermi_velocity_1e5_m_per_s": 5.59, "resistivity_times_mean_free_path_1e-16_ohm_m2": 16.1, "lowest_plasma_frequency_eV": 4.11, "highest_plasma_frequency_eV": 4.41, "resistivity_times_mean_free_path_along_best_axis_1e-16_ohm_m2": 15.3, "resistivity_times_mean_free_path_along_worst_axis_1e-16_ohm_m2": 16.5}, "structure": {"cell": {"a": 3.871, "c": 8.427}, "sites": [["La", "1a", 0, 0, 0], ["Cu", "4i", 0, 0.5, 0.3377], ["P", "1b", 0, 0, 0.5], ["P", "2h", 0.5, 0.5, 0.1832]], "relaxed_in": "r²SCAN", "starting_structure": "a calculated one from the Alexandria database"}, "ground_state": {"method": "r²SCAN", "program": "dft", "energy_above_hull_meV_per_atom": 10, "magnetic_order": "none"}, "notes_on_the_results": {"notes": ["The plasma frequency is 4.11 eV in the ab plane and 4.41 along c, with a root mean square of 4.21. On their own k-mesh, these sums have 0.34 states per eV and atom at the Fermi level.", "The resistivity times λ is 16.5 × 10⁻¹⁶ Ω m² in the ab plane and 15.3 along c, with a harmonic mean of 16.1."]}, "run_times": {"this_property": ["r²SCAN single point with band energies, 2 runs (8 atoms, 384 k-points): 14 s (bands at 72 k-points) and 15 s (bands at 165 k-points) on 4 vCPUs (AMD EPYC).", "r²SCAN single point with band energies, 5 runs (8 atoms, 384 k-points): from 8 s (bands at 320 k-points) to 14 s (bands at 1,001 k-points) on 16 vCPUs (AMD EPYC), summing to 51 s.", "BoltzTraP2, band interpolation and Boltzmann transport, 4 runs (8 atoms, 4 bands): from 5 s (72 irreducible k-points) to 12 s (1,001 irreducible k-points) on 4 vCPUs (AMD EPYC), summing to 30 s.", "Together these used 18 vCPU-minutes."]}}